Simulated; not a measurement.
{"film": "amorphous In–Zn oxide (In:Zn = 5:1)", "defect": "an oxygen vacancy", "method": "Plane-wave PAW DFT in VASP 6.6.1, with the potentials In_d, Ga_d_GW, Zn, O and H, at 450 eV, in a periodic amorphous cell of about 72 metal atoms, made self-consistent at the one k-point (¼, ¼, ¼). Each run begins with a rough one in PBEsol, which in a charged cell gives a BRMIX warning, as it starts from neutral atoms. Every run is a single point at a structure that r²SCAN relaxed in our DFT code, in a cell that a learned potential had quenched. A defect's structure is a minimum from a search about one site. It needn't be the lowest there, nor its charge the stable one. The cell has one defect for about 100 O, and a uniform background cancels any charge. Its O are matched to the perfect film's by the least movement, which also names any vacant site, and a distance from the defect is from the nearest of that site and its H. The O K edge is the absorption of X-rays by one O's 1s electron, in the dipole approximation, as the mean of three polarisations. The cell is made self-consistent, without spin, with a whole 1s electron or half of one taken from that O and from the cell, in the meta-GGA r²SCAN or LAK. With that density held, the empty levels are found at four special k-points. A line's energy is its level, plus the cost in total energy of the whole hole in the same functional, plus one constant for each method, which puts crystalline ZnO's highest peak at 537.6 eV, the median of seven published spectra, which span 1.1 eV. Lines are Gaussians, 1 eV wide at half height, and there are no vibrations or excitations of a second electron. Everything is for 528 to 548 eV. The edge is where the cross-section first reaches 0.25 Mb, the mean energy is weighted by it, and a peak is a maximum that stands out by 3% of the highest. An initial-state shift is the depth of r²SCAN's 1s level with no hole, less the mean in the perfect cell. For that, the levels of the half of the atoms that lie furthest from the defect are aligned with the perfect cell's. The O is the hydroxyl's, or at a vacancy the one within 4 Å whose level the vacancy changes most, up or down. It's compared with the O at the same site of the perfect film. A film's spectrum would be the mean over all its O. The initial-state shifts aren't corrected for the charged defect's periodic images or background. In, Ga and Zn count as bonded to O within 2.65, 2.35 and 2.5 Å, and to H within 2.45, 2.2 and 2.25, and H to O within 1.3.", "film's_making": "The film is modelled by 7 cubic, periodic and stoichiometric cells of 174 atoms, with no surface and no hydrogen of their own. A learned potential cooled each from a melt, at 30 K/ps from 1,900 to 700 K, at no pressure. Most compositions were cooled more slowly, but those like this one then tend to crystallise. 1 more of this film's cells was dropped for beginning to crystallise. r²SCAN relaxed the cells to zero pressure, though a cube keeps a shear stress of about 1 GPa, and aged them: it put a vacancy (neutral, and +2) or a proton at each O, or a hydride beside each metal atom, relaxed, undid that and relaxed again, and kept any form that was over 0.04 eV lower with no O–O or metal–metal bond. A wider search can still find lower ones. A sputtered or ALD film isn't made so, and its structure may differ.", "known_errors": "At three sites in r²SCAN with a whole hole, a 3×3×3 mesh in place of the four k-points changed the cross-section by 1% on average, and moved the edge and peaks by at most 0.1 eV, though a faint peak can come or go. No larger cell was tried, and no second code has repeated a spectrum.", "lab_check": "Six measured peaks of crystalline β-Ga₂O₃, In₂O₃ and Mg(OH)₂ were compared with our nearest ones. On the scale that we had fixed beforehand, from the highest peaks of ZnO and MgO, r²SCAN's with a whole hole were 1.0 eV off on average, or 30% of the peaks' spacing, which misses our bar of 15%. That matched different peaks of MgO, so after seeing the spectra we set the scale here on ZnO alone. On it the miss is 0.5 eV (15%) with a whole hole in either functional, which is no fresh test. Half a hole does as well on the oxides, but gives no separate first peak in the hydroxide. The heights weren't checked, and we found no measured spectrum of a film like these or of a defect.", "series": "O K edges: oxygen vacancies in amorphous In–Zn oxide (In:Zn = 5:1)", "cell": {"name": "cell 2, site 136", "atoms_with_no_defect": "In60 Zn12 O102", "side_Å": 13.31, "film's_density_g/cm³": 6.63}, "charge": "+2", "metals_about_the_vacant_site_in_the_perfect_film": "In4", "atoms_within_4_Å_of_the_defect_or_described_below,_by_their_numbers_in_this_cell,_xyz_in_Å": "the vacant site: 0.00 0.00 0.00; In 49: -1.33 0.55 1.59; In 6: -1.08 0.16 -1.93; O 163: 0.56 1.48 1.70; O 101: -0.99 -1.76 -1.21; In 50: 1.17 -1.77 -1.22; O 107: 2.60 -0.71 -0.16; O 116: 0.96 -0.12 -2.62; In 59: 2.45 1.07 0.91; O 138: -1.47 -1.54 2.01; O 172: -1.57 2.55 0.51; O 110: 1.77 2.42 -0.81; O 103: -0.68 2.21 -2.41; O 79: 1.23 -3.09 0.57; O 128: -3.00 1.02 -1.51; O 167: 2.47 -0.42 2.56; O 72: -3.42 0.24 1.09; In 18: -0.06 3.55 -0.72; Zn 68: 1.21 2.01 -2.99; In 35: 2.71 -2.29 1.75; O 165: -1.11 0.60 3.75; In 8: -0.60 -3.50 1.81; Zn 60: -3.31 -1.70 1.44", "about_this_form": ["A wider search in r²SCAN has since found a lower form at this site and charge."], "O": "atom 101", "is": "the most changed O within 4 Å", "neighbours_(and_how_many_O_each_metal_has)": "In at 2.06 Å (5 O), In at 2.16 Å (5 O), In at 2.32 Å (6 O)", "from_the_defect_Å": 2.36, "in_the_perfect_film": "In at 2.18 Å (6 O), In at 2.18 Å (6 O), In at 2.39 Å (6 O), In at 2.50 Å (6 O)", "moved_from_there_Å": 0.81, "initial-state_shift_in_r²SCAN_eV": 0.02, "of_which_the_change_from_the_perfect_film_eV": 0.39, "absorption_in_the_perfect_film": {"cross-section_in_Mb_at_every_0.5_eV_from_528_eV": {"r²SCAN, whole hole": "0.00 0.00 0.00 0.01 0.03 0.08 0.18 0.37 0.65 0.94 1.09 1.08 0.92 0.70 0.56 0.57 0.69 0.71 0.62 0.60 0.64 0.69 0.73 0.72 0.57 0.41 0.33 0.28 0.24 0.21 0.18 0.16 0.17 0.20 0.25 0.26 0.26 0.28 0.32 0.35 0.38", "r²SCAN, half a hole": "0.00 0.00 0.01 0.03 0.07 0.14 0.24 0.41 0.64 0.90 1.12 1.20 1.08 0.83 0.70 0.76 0.87 0.82 0.76 0.81 0.87 0.89 0.93 0.90 0.73 0.56 0.44 0.36 0.30 0.24 0.21 0.20 0.23 0.27 0.28 0.27 0.28 0.31 0.35 0.39 0.39", "LAK, whole hole": "0.00 0.00 0.00 0.01 0.03 0.08 0.19 0.37 0.63 0.91 1.08 1.08 0.92 0.70 0.57 0.56 0.65 0.68 0.60 0.57 0.61 0.66 0.69 0.69 0.57 0.42 0.33 0.28 0.24 0.21 0.18 0.17 0.17 0.21 0.25 0.26 0.26 0.29 0.32 0.35 0.37"}, "peaks_in_eV_(and_Mb)": {"r²SCAN, whole hole": "533.2 (1.11), 536.3 (0.73), 539.2 (0.74)", "r²SCAN, half a hole": "533.5 (1.20), 536.1 (0.87), 539.1 (0.94)", "LAK, whole hole": "533.2 (1.11), 536.3 (0.69), 539.3 (0.70)"}, "edge_eV": {"r²SCAN, whole hole": 531.2, "r²SCAN, half a hole": 531.03, "LAK, whole hole": 531.21}, "mean_energy_eV": {"r²SCAN, whole hole": 537.55, "r²SCAN, half a hole": 537.62, "LAK, whole hole": 537.56}}, "absorption_with_the_defect": {"cross-section_in_Mb_at_every_0.5_eV_from_528_eV": {"r²SCAN, whole hole": "0.00 0.00 0.02 0.10 0.24 0.33 0.41 0.53 0.66 0.75 0.79 0.78 0.70 0.58 0.51 0.55 0.57 0.63 0.62 0.59 0.59 0.56 0.54 0.53 0.49 0.43 0.38 0.41 0.44 0.41 0.37 0.33 0.32 0.32 0.33 0.37 0.42 0.42 0.42 0.41 0.38", "r²SCAN, half a hole": "0.00 0.01 0.04 0.14 0.28 0.42 0.52 0.63 0.71 0.78 0.88 0.92 0.84 0.70 0.65 0.66 0.73 0.76 0.72 0.72 0.71 0.68 0.67 0.66 0.59 0.51 0.52 0.54 0.52 0.47 0.42 0.38 0.36 0.36 0.39 0.44 0.46 0.46 0.45 0.42 0.43", "LAK, whole hole": "0.00 0.00 0.03 0.14 0.26 0.31 0.39 0.50 0.63 0.71 0.78 0.79 0.70 0.56 0.49 0.53 0.56 0.61 0.63 0.60 0.58 0.54 0.51 0.50 0.48 0.42 0.38 0.41 0.43 0.40 0.36 0.33 0.32 0.31 0.32 0.37 0.41 0.42 0.41 0.40 0.37"}, "peaks_in_eV_(and_Mb)": {"r²SCAN, whole hole": "533.2 (0.80), 536.7 (0.64), 541.9 (0.44), 546.3 (0.42)", "r²SCAN, half a hole": "533.4 (0.92), 536.3 (0.77), 541.5 (0.54), 546.7 (0.46)", "LAK, whole hole": "533.3 (0.80), 536.8 (0.63), 541.9 (0.43), 546.3 (0.42)"}, "edge_eV": {"r²SCAN, whole hole": 530.05, "r²SCAN, half a hole": 529.89, "LAK, whole hole": 529.92}, "mean_energy_eV": {"r²SCAN, whole hole": 538.07, "r²SCAN, half a hole": 537.99, "LAK, whole hole": 538.07}}, "change_from_the_perfect_film_eV": {"edge": {"r²SCAN, whole hole": -1.16, "r²SCAN, half a hole": -1.14, "LAK, whole hole": -1.29}, "mean energy": {"r²SCAN, whole hole": 0.52, "r²SCAN, half a hole": 0.37, "LAK, whole hole": 0.5}}, "run_times": ["r²SCAN ground state, with core levels and field gradients, in VASP, 2 runs (173 to 174 atoms): 622 to 627 s each on 16 vCPUs (AMD EPYC, Intel Xeon).", "r²SCAN single point with a core hole, and its absorption at that density, in VASP, 2 runs (173 to 174 atoms): 1,408 to 2,691 s each on 16 vCPUs (AMD EPYC).", "r²SCAN single point with half a core hole, and its absorption at that density, in VASP, 2 runs (173 to 174 atoms): 2,117 to 2,863 s each on 16 vCPUs (AMD EPYC, Intel Xeon).", "LAK single point with a core hole, and its absorption at that density, in VASP, 2 runs (173 to 174 atoms): 2,230 to 2,993 s each on 16 vCPUs (Intel Xeon).", "LAK ground state, with core levels and field gradients, in VASP, 2 runs (173 to 174 atoms): 980 to 1,200 s each on 16 vCPUs (AMD EPYC)."]}